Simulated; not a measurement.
{"formula": "Ca2Au2Pb", "space_group": "P4/mbm", "property": "surface energy and work function", "of": {"face": "(2 0 1)", "termination": "Au, with Ca at 0.26 Å beneath it as cut"}, "method": {"name": "r²SCAN on a slab", "program": "dft", "known_error": "In our r²SCAN tests, work functions were 0.2 eV too low on average and up to 0.7 (37 faces of 16 crystals), and five elements' mean surface energies within 21% of measurement; compounds' are untested."}, "notes": ["The surface stress is rough: in our test on one face of a metal, it went from 0.8 to 1.9 N/m with the mesh and the thickness.", "The cut breaks 13.4 Ca–Au (3.01 to 3.09 Å), 8.9 Ca–Pb (3.54 Å), 4.5 Au–Pb (3.21 Å) and 2.2 Pb–Pb (3.81 Å) bonds per nm², for the two new faces together.", "The slab is bare and stoichiometric. A learned potential (PET-OMat) chose its cut and starting positions, from which r²SCAN relaxed it. A reconstruction may have been missed, and no other thickness was tried.", "The values leave out spin–orbit coupling."], "structure": {"cell": {"a": 8.086, "c": 3.808}, "sites": [["Ca", "4g", 0.1738, 0.6738, 0], ["Au", "4h", 0.3771, 0.8771, 0.5], ["Pb", "2b", 0, 0, 0.5]], "relaxed_in": "r²SCAN", "starting_structure": "a measured one from the Crystallography Open Database", "slab": {"atoms": 40, "thickness_A": 11.1, "surface_cell": {"a": 8.09, "b": 11.11, "gamma": 90.0}}}, "values": {"surface_energy_J_per_m2": 0.65, "work_function_eV": 3.1, "tensile_surface_stress_averaged_over_directions_N_per_m": 0.5, "outer_atoms_move_out_from_slab_middle_A": {"Au": -0.36}}, "ground_state": {"method": "r²SCAN", "program": "dft", "energy_above_hull_meV_per_atom": 0, "magnetic_order": "none"}, "run_times": {"this_property": ["The learned potential PET-OMat, first guess at the structure, which DFT may not use (10 atoms): 9 s on 4 vCPUs (Intel Xeon).", "The learned potential PET-OMat, screening and relaxations of candidate slabs, 3 runs (at most 112 atoms): from 39 s (1 face) to 3.7 min (10 faces) on 16 vCPUs (AMD EPYC), summing to 6.2 min.", "r²SCAN relaxation in a fixed cell (40 atoms, 20 k-points, cell with vacuum, 6 steps): 85 s on 16 vCPUs (Intel Xeon).", "r²SCAN single point (40 atoms, 35 k-points, cell with vacuum): 4 s on one H100 GPU.", "r²SCAN single point (10 atoms, 840 k-points): 1.9 min on 4 vCPUs (Intel Xeon 6975P-C).", "r²SCAN relaxation in a fixed cell, 5 runs (cell with vacuum): from 45 s (20 atoms, 50 k-points, 5 steps) to 2.3 min (60 atoms, 20 k-points, 5 steps) on 16 vCPUs (AMD EPYC), summing to 7.3 min.", "r²SCAN single point, 9 runs: from 14 s (10 atoms, 945 k-points) to 2.0 min (60 atoms, 40 k-points, cell with vacuum) on 16 vCPUs (AMD EPYC), summing to 8.0 min.", "Together these used 6.3 vCPU-hours and 4 s of an H100.", "These runs were for 6 cuts of its faces together."]}}